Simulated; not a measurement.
{"formula": "Sr3ZnNb2O9", "space_group": "P-3m1", "property": "spin–orbit splittings at the band edges", "method": {"name": "r²SCAN with spin–orbit coupling", "program": "dft", "known_error": "In our tests on 11 semiconductors with no atom heavier than tellurium, r²SCAN's split-off energies were typically 5% under the measured ones (in Carrier and Wei, arXiv:cond-mat/0403409), while its gaps are usually too narrow, and its spin splittings have had only one test against measurement (Sakano et al., arXiv:1205.3005)."}, "notes": ["The bands, and so the gap, were made self-consistent with spin–orbit coupling, with no atom moved.", "The crystal has an inversion, which with time reversal keeps every level twofold, so no band's spins are split.", "The remaining notes are on the crystal's structure and ground state.", "In a wide-gap oxide of Ti, V, Nb, Ta, Mo or W, the gap in r²SCAN is typically 0 to 15% below the measured edge of absorption, by our tests."], "caution": "Some of these results are doubtful; see the notes after them.", "values": {"r²SCAN_gap_without_the_coupling_eV": 3.27, "r²SCAN_gap_with_the_coupling_eV": 3.24, "valence_top_at": "A", "conduction_bottom_at": "Γ", "valence_spin_splitting_meV": 0, "valence_spin_splitting_coefficient_α_eV_Å": 0, "conduction_spin_splitting_meV": 0, "conduction_spin_splitting_coefficient_α_eV_Å": 0}, "structure": {"cell": {"a": 5.671, "c": 6.971}, "sites": [["Sr", "1a", 0, 0, 0], ["Sr", "2d", "1/3", "2/3", 0.3349], ["Zn", "1b", 0, 0, 0.5], ["Nb", "2d", "1/3", "2/3", 0.8208], ["O", "3e", 0.5, 0, 0], ["O", "6i", 0.1697, 0.8303, 0.6733]], "relaxed_in": "r²SCAN", "starting_structure": "a calculated one from the Materials Project"}, "ground_state": {"method": "r²SCAN", "program": "dft", "energy_above_hull_meV_per_atom": 0, "magnetic_order": "none"}, "notes_on_the_results": {"notes": ["Without the coupling, the conduction edge at Γ has three levels within 183 meV. With it, the second pair of levels there lies 167 meV higher than the first, and the third 235 meV higher. The closest fit to one threefold level has a split-off energy of 93 meV, with the reverse of the coupling's sign in p orbitals. That doesn't count as a value, since unrelated levels can fit an energy so far under their spread by chance.", "Without the coupling, the valence edge isn't a threefold level that lies clear of the other bands, so it gets no split-off energy."]}, "run_times": {"this_property": ["r²SCAN+SOC single point with band energies (15 atoms, 4×4×4 k-mesh, with a search for the band edges over many further k-points): 10 s on 16 vCPUs (AMD EPYC)."]}}